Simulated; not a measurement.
{"formula": "Zr(NH3)F4", "space_group": "P-1", "property": "spin–orbit splittings at the band edges", "method": {"name": "r²SCAN with spin–orbit coupling", "program": "dft", "known_error": "In our tests on 11 semiconductors with no atom heavier than tellurium, r²SCAN's split-off energies were typically 5% under the measured ones (in Carrier and Wei, arXiv:cond-mat/0403409), while its gaps are usually too narrow, and its spin splittings have had only one test against measurement (Sakano et al., arXiv:1205.3005)."}, "notes": ["The bands, and so the gap, were made self-consistent with spin–orbit coupling, with no atom moved.", "The crystal has an inversion, which with time reversal keeps every level twofold, so no band's spins are split.", "Coordinates of k are in the reciprocal axes of the conventional cell.", "The remaining notes are on the crystal's structure and ground state.", "The gap in r²SCAN+rVV10 is typically 20 to 30% too narrow, by our tests."], "values": {"r²SCAN_gap_without_the_coupling_eV": 5.5, "r²SCAN_gap_with_the_coupling_eV": 5.5, "valence_top_at": "Γ", "conduction_bottom_at": "zone-boundary point k = (0.5, 0, 0)", "valence_spin_splitting_meV": 0, "valence_spin_splitting_coefficient_α_eV_Å": 0, "conduction_spin_splitting_meV": 0, "conduction_spin_splitting_coefficient_α_eV_Å": 0}, "structure": {"cell": {"a": 5.957, "b": 7.935, "c": 8.532, "alpha": 106.66, "beta": 104.86, "gamma": 106.31}, "sites": [["Zr", "2i", 0.2171, 0.2888, 0.3714], ["Zr", "2i", 0.2412, 0.7856, 0.3365], ["N", "2i", 0.17, 0.3559, 0.8722], ["N", "2i", 0.2009, 0.8551, 0.821], ["H", "2i", 0.1917, 0.29, 0.9585], ["H", "2i", 0.2142, 0.8865, 0.948], ["H", "2i", 0.2169, 0.4961, 0.9448], ["H", "2i", 0.3008, 0.7722, 0.796], ["H", "2i", 0.2944, 0.3458, 0.8109], ["H", "2i", 0.2919, 0.9774, 0.8097], ["F", "2i", 0.01, 0.7053, 0.4751], ["F", "2i", 0.0912, 0.9949, 0.342], ["F", "2i", 0.1418, 0.4835, 0.2624], ["F", "2i", 0.2485, 0.1699, 0.1448], ["F", "2i", 0.2889, 0.7434, 0.1099], ["F", "2i", 0.3936, 0.5733, 0.5839], ["F", "2i", 0.4239, 0.2676, 0.6053], ["F", "2i", 0.453, 0.951, 0.6108]], "relaxed_in": "r²SCAN+rVV10", "starting_structure": "a calculated one from the Materials Project"}, "ground_state": {"method": "r²SCAN+rVV10", "program": "dft", "energy_above_hull_meV_per_atom": 0, "magnetic_order": "none"}, "notes_on_the_results": {"notes": ["Without the coupling, neither edge is a threefold level that lies clear of the other bands, so no split-off energy is given."]}, "run_times": {"this_property": ["r²SCAN single point, 2 runs (36 atoms): 9 s (36 k-points) and 16 s (120 k-points) on 16 vCPUs (AMD EPYC).", "r²SCAN single point with band energies, 3 runs (36 atoms, 36 k-points): from 9 s (bands at 15 k-points) to 25 s (bands at 145 k-points) on 16 vCPUs (AMD EPYC), summing to 47 s.", "r²SCAN+SOC single point with band energies (36 atoms, 36 k-points, with a search for the band edges over many further k-points): 27 s on 16 vCPUs (AMD EPYC).", "Together these used 26 vCPU-minutes."]}}